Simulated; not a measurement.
{"formula": "Ti2IrGa3", "space_group": "P6_3/mmc", "property": "a calculation that gave no result", "of": {"calculation": "magnetocrystalline anisotropy", "settings": {"functional": "r2SCAN", "self-consistent": false}}, "method": {"name": "magnetocrystalline anisotropy, for the crystal as relaxed in r²SCAN", "program": "dft"}, "caution": "The crystal's structure or ground state is in some doubt; see the notes after the results.", "structure": {"cell": {"a": 4.313, "c": 11.505}, "sites": [["Ti", "4e", 0, 0, 0.1321], ["Ir", "2c", "1/3", "2/3", 0.25], ["Ga", "2d", "1/3", "2/3", 0.75], ["Ga", "4f", "1/3", "2/3", 0.0255]], "relaxed_in": "r²SCAN", "starting_structure": "a calculated one from the Alexandria database"}, "ground_state": {"method": "r²SCAN", "program": "dft", "energy_above_hull_meV_per_atom": 19, "magnetic_order": "antiferromagnetic"}, "notes_on_the_results": {"notes": ["The anisotropy is not settled, since the spins' response to spin–orbit coupling could not be solved.", "The remaining notes are on the crystal's structure and ground state.", "Only some starts reach its moments, and DFT often gives such a metal moments that the real one lacks, so this one's may not be real."]}, "run_times": {"this_calculation": ["r²SCAN single point with force-theorem magnetic anisotropy, stopped by an error (24 atoms, 162 k-points, spin-polarised): 2.3 min on 16 vCPUs (AMD EPYC)."]}}